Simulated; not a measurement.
{"formula": "Eu2BiFeO7", "space_group": "Imma", "property": "Mössbauer parameters", "of": {"nucleus": "151Eu"}, "method": {"name": "r²SCAN", "program": "dft", "known_error": "In our tests its isomer shifts missed 26 measured ones by 1.3 mm/s on average, of a range of 14."}, "notes": ["The parameters are for atoms at rest. Velocities are for the γ ray of 21.54 keV. They are calculated without the U, on the structure and in the magnetic order that r²SCAN+U gave. The coupling is eQVzz, for the ground level's tabulated quadrupole moment Q of +903 mb (Stone, IAEA, INDC(NDS)-0833, 2021). A site's number counts its element's sites in the structure's order.", "The isomer shift is against EuF₃, from the density at the nucleus by a straight line that is fitted to the measured shifts of 26 sites. It spreads the shifts of Eu(II) about half as widely again as they are measured. For Eu(III) it has held only in oxides and a fluoride. Beside Cl and Br, r²SCAN left that ion partly divalent, and its shift 4 mm/s too low. We haven't compared this nucleus's calculated couplings with measured ones.", "Spin–orbit coupling is left out, which can move the gradients at and beside Eu and Bi. In our tests it moved some heavy elements' by next to nothing, and Bi's in Bi₂Se₃ by over half.", "The gradients are those of the magnetic state, whose order, uneven filling of the orbitals or slight distortion can give a site a gradient or an asymmetry that the structure's symmetry forbids.", "In a metal, Eu that is really trivalent or of intermediate valence can come out too nearly divalent, with a shift that is several mm/s too low.", "The remaining notes are on the crystal's structure and ground state.", "r²SCAN can make the volume of a compound of divalent Eu 5% too small. It also binds trivalent Eu too weakly, by about 0.6 eV for each Eu atom beyond its usual error, in our test against measurement.", "r²SCAN+U can choose the wrong magnetic order, or give one to a crystal that really has none."], "caution": "The crystal's structure or ground state is in some doubt; see the notes after the results.", "structure": {"cell": {"a": 7.367, "b": 7.516, "c": 10.51}, "sites": [["Eu", "4a", 0, 0, 0], ["Eu", "4c", 0.25, 0.25, 0.25], ["Bi", "4b", 0, 0, 0.5], ["Fe", "4d", 0.25, 0.25, 0.75], ["O", "4e", 0, 0.25, 0.1237], ["O", "4e", 0, 0.25, 0.4076], ["O", "4e", 0, 0.25, 0.8233], ["O", "16j", 0.2133, 0.0449, 0.6263]], "relaxed_in": "r²SCAN+U (U = 2.5 eV on Fe)", "starting_structure": "a guess, made by putting other elements into another crystal's structure, and relaxing or resizing it with learned potentials"}, "values": {"sites": {"Eu1": {"isomer_shift_mm_per_s": -0.9, "quadrupole_coupling_mm_per_s": null}, "Eu2": {"isomer_shift_mm_per_s": -1.3, "quadrupole_coupling_mm_per_s": null}}, "mean_isomer_shift_mm_per_s": -1.1}, "ground_state": {"method": "r²SCAN+U", "program": "dft", "energy_above_hull_meV_per_atom": 1, "magnetic_order": "ferromagnetic", "kind_of_order_is_decided_in_this_method": false}, "notes_on_the_results": {"notes": ["At Eu1 the calculation gives a quadrupole coupling eQVzz of −18.79 mm/s, from Vzz = −15.0 towards a neighbouring O and η = 0.57, with Vzz in 10²¹ V/m².", "At Eu2 the calculation gives a quadrupole coupling eQVzz of −18.68 mm/s, from Vzz = −14.9 towards a neighbouring O and η = 0.48, with Vzz in 10²¹ V/m².", "No quadrupole coupling is given as a value, since the f shell isn't half full, and this calculation can't be relied on for which of its orbitals are filled.", "No hyperfine field is given, since in our tests at Eu and Gd its contact part was 3 to 8 times the whole measured field.", "The remaining notes are on the crystal's structure and ground state.", "Its Eu has a moment of about 6 μB, which marks it as trivalent, or nearly so. The real trivalent ion has no moment in its ground state, since its orbital moment, which is left out here, cancels its spin. r²SCAN+U also puts its one empty majority-spin 4f level at or just above the Fermi level, which closes any real gap or makes it far too narrow.", "The magnetic order is undecided, since the lowest states are too close to rank with confidence.", "The electrons with a U may settle in several states, and this is the lowest that a search found in this cell.", "r²SCAN puts europium's filled 4f states too high, which often closes a gap, and then makes its magnetic order unreliable. In that functional the crystal's electrons nearly fill whole bands, so the real one may well be a semiconductor."]}, "run_times": {"this_property": ["r²SCAN single point (22 atoms, 3×3×3 k-mesh, spin-polarised): 14 min on 4 vCPUs (Intel Xeon).", "r²SCAN single point (22 atoms, 300 k-points, spin-polarised): 5.0 min on 16 vCPUs (Intel Xeon).", "r²SCAN single point with electric field gradients, 2 runs (22 atoms, spin-polarised): 3.6 min (9×9×9 k-mesh) and 4.0 min (300 k-points) on 16 vCPUs.", "Together these used 4.3 vCPU-hours."]}}